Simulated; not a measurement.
{"formula": "LiVPt6", "space_group": "P4/mmm", "property": "electric field gradients and quadrupole couplings", "method": {"name": "r²SCAN", "program": "dft", "known_error": "These runs use the DFT code's usual PAW data, as the ground state did."}, "notes": ["The gradients are for atoms at rest. Vzz is the tensor's principal value of largest size. A coupling is the size of eQVzz/h, for the isotope's tabulated quadrupole moment Q (Stone, IAEA, INDC(NDS)-0833, 2021). A site's number counts its element's sites in the structure's order.", "Spin–orbit coupling is left out, which can move the gradients at and beside Pt. In our tests it moved some heavy elements' by next to nothing, and Bi's in Bi₂Se₃ by over half.", "The gradients are those of the magnetic state, whose order, uneven filling of the orbitals or slight distortion can give a site a gradient or an asymmetry that the structure's symmetry forbids. Where it makes a site's atoms differ, the largest is given. An NQR line leaves out the hyperfine field of that order, which would split it.", "The remaining notes are on the crystal's structure and ground state.", "r²SCAN can give a metal moments that are too large, or that the real one lacks, and can choose the wrong order."], "caution": "Some of these results are doubtful; see the notes after them.", "structure": {"cell": {"a": 3.874, "c": 7.689}, "sites": [["Li", "1a", 0, 0, 0], ["V", "1b", 0, 0, 0.5], ["Pt", "1c", 0.5, 0.5, 0], ["Pt", "1d", 0.5, 0.5, 0.5], ["Pt", "4i", 0, 0.5, 0.2518]], "relaxed_in": "r²SCAN", "starting_structure": "a calculated one from the Alexandria database"}, "values": {"sites": {"Li": {"Vzz_1e21_V_per_m2": 0.04}, "V": {"Vzz_1e21_V_per_m2": 0.24, "asymmetry": 0.0, "isotope": "51V", "quadrupole_coupling_size_MHz": 0.306, "highest_NQR_line_MHz": 0.066}, "Pt1": {"Vzz_1e21_V_per_m2": -2.79, "asymmetry": 0.0, "Vzz_axis": "along c"}, "Pt2": {"Vzz_1e21_V_per_m2": -8.5, "asymmetry": 0.0, "Vzz_axis": "along c"}, "Pt3": {"Vzz_1e21_V_per_m2": -7.75, "asymmetry": 0.21, "Vzz_axis": "at right angles to c"}}}, "ground_state": {"method": "r²SCAN", "program": "dft", "energy_above_hull_meV_per_atom": 0, "magnetic_order": "antiferromagnetic"}, "notes_on_the_results": {"notes": ["At Pt1, a coarser mesh of k-points changes the gradient by 10%.", "By Löwdin's projections in the DFT code, Pt1's d orbitals hold 9.00 electrons, and dxy + dx²−y² − (dxz + dyz)/2 − dz² is +0.16, with z along the axis of Vzz; Pt2's d orbitals hold 8.93 electrons, and dxy + dx²−y² − (dxz + dyz)/2 − dz² is +0.01, with z along the axis of Vzz; Pt3's d orbitals hold 8.95 electrons, and dxy + dx²−y² − (dxz + dyz)/2 − dz² is +0.07, with z along the axis of Vzz. These counts move charge from anions to cations, so they compare only between sites with like neighbours, and to about 0.03 electron. A positive imbalance makes Vzz more positive, but uneven p orbitals, which aren't counted, often outweigh it.", "The gradient at Pt1, Pt2 and Pt3 is what is left of large parts that cancel.", "At Li and V, a coarser mesh of k-points may change the gradient by up to a quarter, or by 0.04 × 10²¹ V/m² where it is small.", "We haven't compared a gradient at Pt1, Pt2 and Pt3 with measurement, so the known error doesn't cover it.", "At Li the asymmetry comes out as 0.00, and 7Li's coupling and highest NQR line as 0.035 and 0.017 MHz. Only Vzz is given as a value, and it shows only that the gradient is near zero, since in a metal so small a one may be mostly the k-mesh's noise."]}, "run_times": {"this_property": ["r²SCAN single point with electric field gradients (16 atoms, 864 k-points, spin-polarised): 74 s on 16 vCPUs (Intel Xeon).", "r²SCAN single point with electric field gradients on a coarser k-mesh as a check (16 atoms, 392 k-points, spin-polarised): 2.1 min on 4 vCPUs (Intel Xeon).", "r²SCAN single point (16 atoms, 400 k-points, spin-polarised): 29 s on 16 vCPUs (AMD EPYC).", "Together these used 36 vCPU-minutes."]}}